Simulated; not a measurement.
{"formula": "Na2Al2Sb3", "space_group": "P2_1/c", "property": "electric field gradients and quadrupole couplings", "method": {"name": "r²SCAN+rVV10", "program": "dft", "known_error": "In our tests on 74 crystals, 83 quadrupole couplings of various elements lay typically 10% from the measured ones, and within 25% four times in five, though small ones can be far off."}, "notes": ["The gradients are for atoms at rest. Vzz is the tensor's principal value of largest size. A coupling is the size of eQVzz/h, for the isotope's tabulated quadrupole moment Q (Stone, IAEA, INDC(NDS)-0833, 2021). A site's number counts its element's sites in the structure's order.", "Spin–orbit coupling is left out, which can move the gradients at and beside Sb. In our tests it moved some heavy elements' by next to nothing, and Bi's in Bi₂Se₃ by over half.", "The remaining notes are on the crystal's structure and ground state.", "Without spin–orbit coupling, a narrow gap in r²SCAN+rVV10 of a compound of Sb, Te, Hg or Tl can be too wide as well as too narrow.", "With spin–orbit coupling a gap in r²SCAN+rVV10 is usually too narrow, so it needn't be nearer the real one than the gap without."], "caution": "Some of these results are doubtful; see the notes after them.", "values": {"sites": {"Na1": {"Vzz_1e21_V_per_m2": -0.84, "asymmetry": 0.65, "isotope": "23Na", "quadrupole_coupling_size_MHz": 2.12, "highest_NQR_line_MHz": 1.13}, "Na2": {"Vzz_1e21_V_per_m2": 0.49, "asymmetry": 0.77, "isotope": "23Na", "quadrupole_coupling_size_MHz": 1.22, "highest_NQR_line_MHz": 0.668}, "Na3": {"Vzz_1e21_V_per_m2": 0.44, "asymmetry": 0.55, "isotope": "23Na", "quadrupole_coupling_size_MHz": 1.11, "highest_NQR_line_MHz": 0.583}, "Na4": {"Vzz_1e21_V_per_m2": 0.58, "asymmetry": 0.8, "isotope": "23Na", "quadrupole_coupling_size_MHz": 1.46, "highest_NQR_line_MHz": 0.804}, "Al1": {"Vzz_1e21_V_per_m2": -0.58, "asymmetry": 0.67, "isotope": "27Al", "quadrupole_coupling_size_MHz": 2.05, "highest_NQR_line_MHz": 0.573}, "Al2": {"Vzz_1e21_V_per_m2": 0.81, "asymmetry": 0.75, "isotope": "27Al", "quadrupole_coupling_size_MHz": 2.88, "highest_NQR_line_MHz": 0.796}, "Al3": {"Vzz_1e21_V_per_m2": 0.74, "asymmetry": 0.98, "isotope": "27Al", "quadrupole_coupling_size_MHz": 2.64, "highest_NQR_line_MHz": 0.7}, "Al4": {"Vzz_1e21_V_per_m2": -0.37, "asymmetry": 0.69, "isotope": "27Al", "quadrupole_coupling_size_MHz": 1.31, "highest_NQR_line_MHz": 0.366}, "Sb1": {"Vzz_1e21_V_per_m2": -11.2, "asymmetry": 0.28, "Vzz_axis": "at 66° to its shortest bond (to Al)", "isotope": "121Sb", "quadrupole_coupling_size_MHz": 147, "highest_NQR_line_MHz": 43.3}, "Sb2": {"Vzz_1e21_V_per_m2": 5.76, "asymmetry": 0.94, "Vzz_axis": "at 57° to its shortest bond (to Al)", "isotope": "121Sb", "quadrupole_coupling_size_MHz": 75.6, "highest_NQR_line_MHz": 20.2}, "Sb3": {"Vzz_1e21_V_per_m2": 38.6, "asymmetry": 0.08, "Vzz_axis": "towards a neighbouring Sb", "isotope": "121Sb", "quadrupole_coupling_size_MHz": 507, "highest_NQR_line_MHz": 152}, "Sb4": {"Vzz_1e21_V_per_m2": 32.8, "asymmetry": 0.09, "Vzz_axis": "towards a neighbouring Sb", "isotope": "121Sb", "quadrupole_coupling_size_MHz": 431, "highest_NQR_line_MHz": 129}, "Sb5": {"Vzz_1e21_V_per_m2": -7.06, "asymmetry": 0.5, "Vzz_axis": "at 30° to its shortest bond (to Al)", "isotope": "121Sb", "quadrupole_coupling_size_MHz": 92.7, "highest_NQR_line_MHz": 26.6}, "Sb6": {"Vzz_1e21_V_per_m2": -8.64, "asymmetry": 0.19, "Vzz_axis": "at 73° to its shortest bond (to Al)", "isotope": "121Sb", "quadrupole_coupling_size_MHz": 113, "highest_NQR_line_MHz": 33.8}}}, "structure": {"cell": {"a": 14.086, "b": 7.217, "c": 15.299, "beta": 90.36}, "sites": [["Na", "4e", 0.061, 0.059, 0.0994], ["Na", "4e", 0.1489, 0.5636, 0.0214], ["Na", "4e", 0.3646, 0.0464, 0.0121], ["Na", "4e", 0.4202, 0.5385, 0.1135], ["Al", "4e", 0.092, 0.7289, 0.262], ["Al", "4e", 0.1872, 0.2119, 0.3393], ["Al", "4e", 0.3115, 0.735, 0.3324], ["Al", "4e", 0.4056, 0.2093, 0.2715], ["Sb", "4e", 0.0214, 0.0266, 0.3436], ["Sb", "4e", 0.1621, 0.549, 0.4051], ["Sb", "4e", 0.2464, 0.227, 0.1732], ["Sb", "4e", 0.2501, 0.6744, 0.6693], ["Sb", "4e", 0.3428, 0.0476, 0.4194], ["Sb", "4e", 0.4714, 0.5326, 0.3321]], "relaxed_in": "r²SCAN+rVV10", "starting_structure": "a measured one from the Crystallography Open Database"}, "ground_state": {"method": "r²SCAN+rVV10", "program": "dft", "energy_above_hull_meV_per_atom": 1, "magnetic_order": "none"}, "notes_on_the_results": {"notes": ["By Löwdin's projections, Sb1's p orbital along the axis of Vzz holds 1.47 electrons, and the two across it 1.21 each on average; Sb3's p orbital along the axis of Vzz holds 0.98 electrons, and the two across it 1.37 each on average; Sb4's p orbital along the axis of Vzz holds 1.00 electrons, and the two across it 1.37 each on average. These counts move charge from anions to cations, so they compare only between sites with like neighbours, and to about 0.03 electron. In our tests such counts followed large changes of a gradient, but not always those of about 10%.", "Where the asymmetry is near 1, Vzz's sign and axis say little.", "The remaining notes are on the crystal's structure and ground state.", "The ground state's band edges weren't searched for again with spin–orbit coupling, so its gap with that may be too wide."]}, "run_times": {"this_property": ["r²SCAN+rVV10 single point with electric field gradients (56 atoms, 36 k-points): 73 s on 16 vCPUs (Intel Xeon).", "r²SCAN+rVV10 single point (56 atoms, 36 k-points): 3.1 min on 16 vCPUs (Intel Xeon).", "Together these used 70 vCPU-minutes."]}}